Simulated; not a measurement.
{"formula": "TaCoRhIr", "space_group": "Pmmm", "property": "magnetic ground state among collinear orders", "method": {"name": "r²SCAN", "program": "dft", "known_error": "On metals of V to Ni other than oxides and halides in our tests, it told rightly whether a magnet has a net moment or is an antiferromagnet in 82 of 96, made strong magnets' net moments 14% too large on average, and gave moments to 13 of 22 that have no magnetic order. Its competing phases and elements may have used any of our builds. Put on one zero, their energies agreed within 0.13 meV per atom in nine of ten, but about one magnetic run in fifty ended in another state."}, "notes": ["The moments are spins alone, and a site's is that within a sphere whose radius is about 0.4 of its atom's shortest bond.", "The values with spin–orbit coupling rest on a further run, with no atom moved and the spins started along c. All the others leave it out.", "r²SCAN puts the magnetic metals Cr, Fe and Co too low in energy beside many of their compounds, so one that has been made can seem unstable, most of all where that element is among its competing phases.", "Plain r²SCAN's moments in the antiferromagnetic metals that we tested were about right where the measured ones are large, but 1 to 2 μB too high where those are about 2 μB or less. Plain r²SCAN also gives moments, small or large, to many metals that have no magnetic order."], "caution": "Some of these results are doubtful; see the notes after them.", "values": {"magnetic_order": "antiferromagnetic", "kind_of_order_is_decided_in_this_method": true, "net_moment_μB_per_formula_unit": 0.0, "site_moments_μB": {"Co": [1.56, -1.56]}, "with_spin_orbit": {"sizes_of_spin_moments_μB": {"Co": 1.57}}, "without_it_on_the_same_k_points": {"sizes_of_spin_moments_μB": {"Co": 1.58}}, "list_of_orders": [{"order": "the ground state's order (spins opposed in none of the Co–Co pairs at 3.72 Å, all at 3.85 Å and all at 3.92 Å)", "energy_meV_per_magnetic_atom": -40}, {"order": "spins opposed in none of the Co–Co pairs at 3.72 Å, none at 3.85 Å and all at 3.92 Å", "energy_meV_per_magnetic_atom": -10.9}, {"order": "parallel spins", "energy_meV_per_magnetic_atom": 0}, {"order": "spins opposed in all of the Co–Co pairs at 3.72 Å, none at 3.85 Å and none at 3.92 Å", "energy_meV_per_magnetic_atom": 3.4}]}, "structure": {"cell": {"a": 3.71, "b": 3.905, "c": 3.858}, "sites": [["Ta", "1a", 0, 0, 0], ["Co", "1g", 0, 0.5, 0.5], ["Rh", "1d", 0.5, 0, 0.5], ["Ir", "1f", 0.5, 0.5, 0]], "relaxed_in": "r²SCAN", "starting_structure": "a calculated one from the Alexandria database"}, "ground_state": {"method": "r²SCAN", "program": "dft", "energy_above_hull_meV_per_atom": 3}, "notes_on_the_results": {"notes": ["By their coarse meshes of k-points, the list's energies can be several meV off.", "Spins are parallel out to 3.71 Å, and opposed in all of the Co–Co pairs at 3.86 Å and in all at 3.90 Å. The spins form alternating (011) layers, 2.7 Å apart.", "This is the lowest state found from nine collinear starts. The list's distances and energies, per Co, are from rougher runs with fewer k-points, on the structure relaxed from parallel spins. With the two compared states relaxed and with the full k-points, this state lies 40 meV per Co below parallel spins. The list leaves out further states, from +3.7 up."]}}